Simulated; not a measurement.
{"property": "binding energies and charge levels of a defect pair", "host": "bulk 2H-MoS₂", "formula": "MoS2", "space_group": "P6_3/mmc", "defect": "C on a site of S next to N on a site of S", "symbol": "C_S–N_S", "method": "The defects' values and the gaps are calculated by DFT, and not measured. The main ones are the hybrid HSE06's, with r²SCAN's beside them where those were obtained. The program is the DFT code, a plane-wave PAW code, at 420 eV, with one mean-value k-point in each supercell. In every functional the cell is held at the measured lattice, and the host's sites and the distances between them are r²SCAN's. At each charge r²SCAN relaxed many starts in the small cell (sites, bonds made or broken, spins and random moves), and the best of those in the main cell. HSE06 then relaxed the best few at the charges that might be stable, with further starts where a carrier might settle on one atom. Charged cells have Kumagai and Oba's correction (Phys. Rev. B 89, 195205), by our own code, with the static permittivity. Band edges are the perfect crystal's in the same functional, a hybrid's from a coarse mesh plus r²SCAN's change to a fine one, and they aren't shifted to the measured gap. A hybrid's band edges have the atoms where its own relaxed perfect supercell has them. As a check of the size, r²SCAN's lowest structures were relaxed again in the large cell. There is no spin–orbit coupling, dispersion term or vibrational energy. Each run's spin is collinear and fixed. Open shells with no net spin were tried only on dangling bonds in a covalent crystal, or where some moments had turned over by themselves. Holes on separate anions were mostly tried only with parallel spins, so their net spin is undecided.", "known_error": "Against 60 measured levels of pairs, most of them in Si and none a deep one in an oxide, this method's HSE06 missed by 0.09 eV on average and by at most 0.42, so close levels or spins may be in the wrong order, and 14 of the 60 came out metastable or at or beyond a band's edge. Against 18 measured binding energies HSE06 missed by 0.21 eV on average and by at most 0.74, nearly always binding too strongly. Other functionals' values weren't checked against measurements. Levels in wide-gap oxides and nitrides are probably less sure, since they move with the share of exact exchange. The large cell moved about 95% of r²SCAN's levels and bindings by 0.09 eV or less, though it tends to move a layered host's further. Searching 61 defects again, with three times the random moves, found a lower state in HSE06 for 5 of them, by 0.2 to 0.5 eV, and at 7 of 183 stable charges.", "definitions": "The two parts are nearest neighbours of their kinds of site, and an interstitial lies beside its partner or on an atom beside it. A binding energy is the separate parts' energy less the pair's, so it's positive where they attract. At a fixed charge the parts share it in the cheapest way that their counted states allow, which may leave a hole (h⁺) or an electron (e⁻) to the crystal. At a given Fermi level each has its own stable charge, and electrons come and go at that level. A neutral defect is the lowest of its neutral state and its charged ones with their carriers given to the crystal, at the band's edge or self-trapped. Each charge has the lowest sites, shape and spin that were found for it, so a level may join states on unlike sites. Levels are thermodynamic. Stable charges, structures and unlabelled values are HSE06's. A level at or just beyond an edge is of a localised state, and may lie inside the real gap, above all where HSE06's is too narrow. Another functional's values are for the same charges, from its own valence band, and may lie outside its own gap. They're left out where no such state was obtained in it, or its lowest isn't counted. A state isn't counted if a carrier has over 30% of its weight spread on the far half of the atoms, so shallow, hydrogen-like levels are missing, and such a donor or acceptor shows as charged across the gap. Nor is one in which the host breaks down at an extreme charge, by joining its anions with more holes than the parts bring or by further atoms leaving their sites, though most that have a milder charge's shape do count, as do most pairs with v_O at +2. Such states weren't searched in full. A state's energy is its cell's less the perfect cell's, with its electrons exchanged at the valence band's top and no reservoir for its atoms. Its nearest atoms are in Å from its middle. An atom's moment is the spin in its share of the cell, which can be a neighbour's dangling bond's. A small v is a vacancy.", "notes_with_values_in_HSE06_unless_they_name_another_method": ["Some of these results are doubtful; see the notes after them."], "band_gap_eV": {"HSE06": 1.33, "r2SCAN": 1.0}, "binding_energies": {"at_fixed_charge": [{"reaction": "C_S(0) + N_S(-1) → C_S–N_S(-1)", "binding_eV": {"HSE06": 0.88, "r2SCAN": 0.6, "r2SCAN_in_the_large_cell": 0.63}}], "by_fermi_level_in_HSE06": [{"fermi_level": "the valence band's top", "reaction": "C_S(0) + N_S(0) + e⁻ → C_S–N_S(-1)", "binding_eV": {"HSE06": 0.64}}, {"fermi_level": "mid-gap", "reaction": "C_S(-1) + N_S(-1) → C_S–N_S(-1) + e⁻", "binding_eV": {"HSE06": 0.81}}, {"fermi_level": "the conduction band's bottom", "reaction": "C_S(-1) + N_S(-1) → C_S–N_S(-1) + e⁻", "binding_eV": {"HSE06": 0.14}}], "between_neutral_defects_in_HSE06": {"binding_eV": {"HSE06": 0.64}, "with_their_carriers_in_the_crystal": ["C_S–N_S(-1)"]}}, "stable_charges_in_HSE06": [-1], "charge_transition_levels": [], "parts_alone": {"C_S": {"stable_charges_in_HSE06": [0, -1], "charge_transition_levels": [{"transition": "(0/-1)", "above_valence_band_eV": {"HSE06": 0.59, "r2SCAN": 0.38, "r2SCAN_in_the_large_cell": 0.37}, "below_conduction_band_in_HSE06_eV": 0.74}], "levels_at_or_just_beyond_an_edge_in_HSE06": [{"transition": "(-1/-2)", "above_valence_band_eV": {"HSE06": 1.37, "r2SCAN": 1.06, "r2SCAN_in_the_large_cell": 1.03}, "below_conduction_band_in_HSE06_eV": -0.04}]}, "N_S": {"stable_charges_in_HSE06": [0, -1], "charge_transition_levels": [{"transition": "(0/-1)", "above_valence_band_eV": {"HSE06": 0.24, "r2SCAN": 0.12, "r2SCAN_in_the_large_cell": 0.11}, "below_conduction_band_in_HSE06_eV": 1.09}]}}, "states": [{"method": "HSE06", "charge": 1, "stable_for_fermi_levels_eV": null, "net_spin_μB": 0, "structure": "One C lies 0.96 Å from a 3-fold site of S, with 3 Mo at 2.01 to 2.05 Å and 1 S at 2.10 Å. One N lies 0.64 Å from a 3-fold site of S, with 3 Mo at 1.94 to 2.02 Å. Those two atoms are 3.18 Å apart.", "energy_eV": {"HSE06": 1176.62}, "of_which_Kumagai_Oba_correction_eV": -0.024}, {"method": "HSE06", "charge": -1, "stable_for_fermi_levels_eV": [0.0, 1.33], "net_spin_μB": 0, "structure": "One C lies 0.81 Å from a 3-fold site of S, with 1 N at 1.53 Å and 3 Mo at 2.01 Å. One N lies 0.76 Å from a 3-fold site of S, with 1 C at 1.53 Å and 3 Mo at 2.03 Å. Those two atoms are 1.54 Å apart.", "energy_eV": {"HSE06": 1175.708}, "of_which_Kumagai_Oba_correction_eV": 0.266, "nearest_atoms": ["C 0.00 0.00 0.77", "N 0.00 0.00 -0.77", "Mo -1.62 0.93 0.02", "Mo 1.62 0.93 0.02", "Mo 0.00 -1.87 0.02", "S -3.16 0.00 -1.53", "S 1.58 -2.74 -1.53", "S -1.59 2.74 -1.53", "S -1.58 -2.74 -1.53", "S 1.59 2.74 -1.53", "S 3.16 0.00 -1.53", "S -1.59 2.72 1.57", "S 1.59 2.72 1.57", "S -3.15 0.02 1.58", "S 1.56 -2.74 1.58", "S 3.15 0.02 1.57", "S -1.56 -2.74 1.58"], "next_state_found": {"method": "HSE06", "higher_by_eV": {"HSE06": 0.87}, "net_spin_μB": 0, "structure": "One N lies 0.55 Å from a 3-fold site of S, with 3 Mo at 2.01 Å. One C lies 0.74 Å from a 3-fold site of S, with 3 Mo at 2.01 Å and 1 S at 2.45 Å. Those two atoms are 4.73 Å apart."}}, {"method": "HSE06", "charge": -2, "stable_for_fermi_levels_eV": null, "net_spin_μB": 1, "structure": "One C lies 0.57 Å from a 3-fold site of S, with 3 Mo at 2.04 Å and 1 S at 2.64 Å. One N lies 0.55 Å from a 3-fold site of S, with 3 Mo at 2.01 Å. Those two atoms are 4.57 Å apart. Its largest moments, in μB, are 0.55 on C.", "energy_eV": {"HSE06": 1177.247}, "of_which_Kumagai_Oba_correction_eV": 0.658}, {"method": "HSE06", "charge": -3, "stable_for_fermi_levels_eV": null, "net_spin_μB": 0, "structure": "One C lies 0.52 Å from a 3-fold site of S, with 3 Mo at 2.01 to 2.02 Å. One N lies 0.55 Å from a 3-fold site of S, with 3 Mo at 2.01 Å. Those two atoms are 4.52 Å apart.", "energy_eV": {"HSE06": 1178.677}, "of_which_Kumagai_Oba_correction_eV": 1.301}], "search": {"charges_tried": [-5, -4, -3, -2, -1, 0, 1], "r2SCAN_relaxations_in_the_small_cell": 303, "r2SCAN_relaxations_in_the_main_cell": 16, "HSE06_relaxations": 7}, "host_crystal": {"lattice": "measured (Physical Review B 65, 0921051, 2002), with the atoms relaxed in r²SCAN", "primitive_cell_Å": ["3.1690 0.0000 0.0000", "-1.5845 2.7444 0.0000", "0.0000 0.0000 12.3240"], "atoms_Å": ["Mo 0.0000 1.8296 3.0810", "Mo 1.5845 0.9148 9.2430", "S 0.0000 1.8296 7.6898", "S 1.5845 0.9148 4.6342", "S 1.5845 0.9148 1.5278", "S 0.0000 1.8296 10.7962"], "static_permittivity_in_r2SCAN_xx_yy_zz": [14.9, 14.9, 6.0], "supercells": {"small": {"atoms": 72, "nearest_image_Å": 11}, "main": {"atoms": 120, "nearest_image_Å": 12.7, "matrix": [[4, 0, 0], [0, -1, -1], [3, 5, 0]], "k_point": [0.23, 0.27, 0.25]}, "large": {"atoms": 240, "nearest_image_Å": 17.6}}}, "notes_on_the_results": {"notes_with_values_in_HSE06_unless_they_name_another_method": ["C_S–N_S(0) has a state whose carrier is too diffuse for this cell (35% of it is on the far half of the atoms), which isn't counted. As the cell gives it, it would be stable by up to 0.10 eV, so a level near that band may be missing."]}, "run_times": ["search of many r²SCAN relaxations, four at a time, in the small cell, 11 runs (72 atoms): 1,016 to 1,910 s each on 16 vCPUs (AMD EPYC, Intel Xeon).", "r²SCAN relaxation, in the main cell, 23 runs: 60 to 308 s each on 8 vCPUs (AMD EPYC, Intel Xeon).", "HSE06 band edges, in the primitive cell (6 atoms): 14 s on 32 vCPUs (AMD EPYC).", "r²SCAN band edges, in the primitive cell, 2 runs (6 atoms): 10 s each on 32 vCPUs (AMD EPYC).", "HSE06 relaxation, in the main cell, 8 runs: 6 to 13 s each on one H100.", "r²SCAN relaxation, in the large cell: 50 s on 32 vCPUs (AMD EPYC).", "r²SCAN relaxation, in the large cell, 3 runs: 5 to 9 s each on one H100.", "HSE06 band edges, in the primitive cell (6 atoms): 107 s on 16 vCPUs (Intel Xeon)."]}